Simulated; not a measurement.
{"formula": "CdTcO4Br", "space_group": "C2/m", "property": "elastic stiffness", "method": {"name": "r²SCAN, from the stresses under small strains with the atoms relaxed, at 0 K", "program": "dft", "known_error": "In our tests of r²SCAN on semiconductors and insulators without moments, the bulk modulus was typically 6% from the measured one (167 crystals), and the shear modulus 4%, mostly too high (57)."}, "notes": ["The remaining notes are on the crystal's structure and ground state.", "The gap of an oxide of Zn, Cd, In or tetravalent Sn in r²SCAN is often half the real one."], "caution": "Some of these results are doubtful; see the notes after them.", "values": {"bulk_modulus_GPa": null, "shear_modulus_GPa": null, "young_modulus_GPa": null, "poisson_ratio": null, "elastically_stable": null, "elastic_constants_GPa": null, "density_g_per_cm3": 3.97}, "structure": {"cell": {"a": 9.363, "b": 7.327, "c": 9.958, "beta": 119.72}, "sites": [["Cd", "4i", 0.1631, 0, 0.2027], ["Tc", "4i", 0.3592, 0, 0.6543], ["O", "4i", 0.2162, 0, 0.4609], ["O", "4i", 0.4473, 0, 0.3243], ["O", "8j", 0.1682, 0.3106, 0.2608], ["Br", "4i", 0.1624, 0, 0.9354]], "relaxed_in": "r²SCAN", "starting_structure": "a calculated one from the Alexandria database"}, "ground_state": {"method": "r²SCAN", "program": "dft", "energy_above_hull_meV_per_atom": 8, "magnetic_order": "none"}, "notes_on_the_results": {"notes": ["A strain of about 1% moves atoms by up to 0.31 Å, too far for the stresses to be taken as linear in it, so there are no reliable elastic constants. The crystal is very soft along that motion, or unstable. Atoms of the site O3, counting that element's sites in the structure's order, move furthest, one of them roughly along [1−11], under the strain ε₂ = −1%, ε₄ = −1.5%, ε₆ = +0.1% (x along a and y in the plane of a and b).", "A linear fit to the stresses all the same gives, in GPa, C₁₁ = 21.5, C₁₂ = 6.6, C₁₃ = 15.3, C₂₂ = 41.9, C₂₃ = 11.5, C₃₃ = 43.1, C₄₄ = −10.3, C₅₅ = 11.1, C₆₆ = −1.8, C₁₅ = −9.3, C₂₅ = −3.0, C₃₅ = −0.3, C₄₆ = −8.8 (atoms relaxed under strains of about 1%, x along a and y in the plane of a and b). By those the crystal would be mechanically unstable, but such a fit can't show that it is. These numbers may be far off, and don't count as results."]}, "run_times": {"this_property": ["r²SCAN relaxation in a fixed cell for the elastic constants, 8 runs (14 atoms, 63 k-points): from 12 s (6 steps) to 32 s (9 steps) on 16 vCPUs (Intel Xeon), summing to 3.0 min."]}}